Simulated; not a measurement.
{"formula": "NiTi2O2(PO4)2", "space_group": "P2_1/c", "property": "lattice thermal conductivity", "of": {"temperature_K": 300}, "method": {"name": "the phonons' Boltzmann equation with three-phonon, four-phonon and isotope scattering but none by spins, and wave-like tunnelling between branches, on forces from r²SCAN+U", "program": "The DFT code, phono3py 4.13 and FourPhonon 1.3, with our own scripts for the force constants", "known_error": "In our test of r²SCAN near 300 K on 44 crystals that are bonded in three dimensions, it lay typically 13% above single crystals' measured values and 50% above polycrystals', and one in ten was off by a factor of 2. None of those was a metal or a magnet, or held hydrogen."}, "notes": ["The crystal is taken as perfectly ordered, and any mixing of its elements on one kind of site, as in a solid solution, would usually lower the conductivity, and greatly if their masses differ widely.", "The conductivity is a mean over directions, for the perfect lattice as it is at 0 K, whether or not that survives to this temperature.", "The force constants were fitted to the forces in 70 randomly displaced supercells, with Born charges found by perturbation theory with PBEsol+U, on the crystal as relaxed in that, with a U of 6.2 eV on Ni.", "The forces are those of the ferromagnetic state that was calculated, at 0 K. Heat that the spins carry is left out, and so is their scattering of phonons. That scattering would lower the lattice's part, above all where the spins are disordered. In our test at 300 K, MnF₂, MnO and MnTe, and NiO and Fe₂O₃ with a U, came out at 0.7 to 1.4 times their measured conductivities, but Cr₂O₃ at 3.4 times.", "The strongest bonds set the cubic forces' share, which says little of a loosely held atom.", "The carriers' medians are weighted by the heat that each mode carries, and that of the free path needn't be the product of the other two. These medians follow whichever modes still carry the heat, so more scattering can raise them.", "Branches are counted from the lowest at each wavevector.", "The phonons' mesh has 175 wavevectors, and a listed mode's share of the heat is that of all its equivalent wavevectors together. The modes nearest Γ also stand for the longer waves that the mesh misses, so their shares, and those of the lowest frequencies, depend on the mesh.", "Tunnelling between branches is in the conductivity, and is left out of the shares of the heat and of the medians.", "The grains' walls are taken to scatter every phonon. The values by axis within one grain have the bulk crystal's tunnelling.", "An element's sites are numbered in the order in which the structure lists them.", "The heat capacity and the diffusivity too are the vibrations' alone.", "Wavevectors q are in the reciprocal axes of the conventional cell.", "The remaining notes are on the crystal's structure and ground state.", "In our tests on oxides of divalent Mn or Ni, the gap in r²SCAN with a U was mostly too narrow, by up to 1.8 eV.", "r²SCAN+U can choose the wrong magnetic order, or give one to a crystal that really has none."], "caution": "The crystal's structure or ground state is in some doubt; see the notes after the results.", "values": {"conductivity_W_per_m_K": 6.0, "conductivity_by_axis_W_per_m_K": {"a": 6.3, "b": 5.8, "c": 5.4}, "principal_conductivities_W_per_m_K": [5.4, 5.8, 6.9], "isotopically_pure_conductivity_W_per_m_K": 6.1, "conductivity_in_100_nm_grains_W_per_m_K": 4.2, "conductivity_by_axis_within_one_100_nm_grain_W_per_m_K": {"a": 4.4, "b": 4.0, "c": 4.0}, "frequency_below_which_heat_is_carried_in_100_nm_grains_cm-1": {"50%": 90, "90%": 269}, "percent_of_heat_by_the_lowest_three_branches_in_100_nm_grains": 60, "lattice_thermal_diffusivity_mm2_per_s": 2.5, "isochoric_heat_capacity_MJ_per_m3_K": 2.39, "heat_carriers": {"median_free_path_nm": 36, "median_speed_km_per_s": 3.7, "median_lifetime_ps": 8.8, "percent_of_heat_capacity_that_carries_half_the_heat": 0.72}, "frequency_below_which_heat_is_carried_cm-1": {"50%": 75, "90%": 210}, "percent_of_heat_by_frequency_cm-1": {"0 to 50": 26, "50 to 100": 43, "100 to 150": 13, "150 to 200": 7, "200 to 250": 4, "250 to 300": 1, "300 to 350": 1, "over 350": 5}, "percent_of_heat_by_branch": {"1": 26, "2": 30, "3": 16, "4": 2, "5": 2, "6": 1, "7 to 90": 22}, "modes_that_carry_the_most_heat": [{"branch": 2, "at": "q = (0, 1/5, 0)", "equivalent_wavevectors": 2, "frequency_cm-1": 42, "speed_km_per_s": 4.4, "lifetime_ps": 52, "percent_of_heat": 5.0}, {"branch": 2, "at": "q = (0, 0, 1/7)", "equivalent_wavevectors": 2, "frequency_cm-1": 36, "speed_km_per_s": 4.7, "lifetime_ps": 50, "percent_of_heat": 4.0}, {"branch": 1, "at": "q = (1/5, 0, 0)", "equivalent_wavevectors": 2, "frequency_cm-1": 42, "speed_km_per_s": 3.7, "lifetime_ps": 57, "percent_of_heat": 3.7}, {"branch": 2, "at": "q = (1/5, 0, 0)", "equivalent_wavevectors": 2, "frequency_cm-1": 48, "speed_km_per_s": 4.3, "lifetime_ps": 35, "percent_of_heat": 2.9}, {"branch": 3, "at": "q = (1/5, 0, −1/7)", "equivalent_wavevectors": 2, "frequency_cm-1": 71, "speed_km_per_s": 7.1, "lifetime_ps": 11, "percent_of_heat": 2.7}, {"branch": 3, "at": "q = (0, 0, 1/7)", "equivalent_wavevectors": 2, "frequency_cm-1": 52, "speed_km_per_s": 7.0, "lifetime_ps": 14, "percent_of_heat": 2.6}, {"branch": 3, "at": "q = (0, 1/5, 0)", "equivalent_wavevectors": 2, "frequency_cm-1": 58, "speed_km_per_s": 6.0, "lifetime_ps": 13, "percent_of_heat": 2.3}, {"branch": 2, "at": "q = (1/5, 0, −1/7)", "equivalent_wavevectors": 2, "frequency_cm-1": 42, "speed_km_per_s": 4.4, "lifetime_ps": 22, "percent_of_heat": 2.1}], "heat_capacity_weighted_anharmonic_linewidth_percent_of_frequency": 1.5, "cubic_forces_at_classical_thermal_displacements_percent_of_harmonic": 13, "four_phonon_percent_of_heat_carrying_phonons_scattering": 9, "tunnelling_percent_of_conductivity": 9}, "structure": {"cell": {"a": 7.354, "b": 7.355, "c": 7.299, "beta": 119.21}, "sites": [["Ni", "2a", 0, 0, 0], ["Ti", "4e", 0.2641, 0.2229, 0.79], ["P", "4e", 0.246, 0.6252, 0.9947], ["O", "4e", 0.0589, 0.7456, 0.408], ["O", "4e", 0.2196, 0.0014, 0.3147], ["O", "4e", 0.2285, 0.1605, 0.0015], ["O", "4e", 0.2565, 0.511, 0.1751], ["O", "4e", 0.4433, 0.739, 0.0737]], "relaxed_in": "r²SCAN+U (U = 2.4 eV on Ni and 1.4 eV on Ti)", "starting_structure": "a calculated one from the Materials Project"}, "ground_state": {"method": "r²SCAN+U", "program": "dft", "energy_above_hull_meV_per_atom": 0, "magnetic_order": "ferromagnetic", "kind_of_order_is_decided_in_this_method": false}, "notes_on_the_results": {"notes": ["The direction of the lowest principal value lies 9° from c.", "The conductivity would be 10% higher without four-phonon scattering, and unchanged in the relaxation-time approximation.", "Our own correction for the longest sound waves, which phono3py's mesh samples poorly, gives 17% of the conductivity.", "Tunnelling isn't calculated again for the mean values without four-phonon scattering, with one isotope of each element and in grains, but is held at 0.57 W/(m K).", "By the fitted force constants, the lowest optical mode at Γ is 109 cm⁻¹, with 91% of its kinetic energy on O (40% on O4 and 21% on O1); and the lowest mode of the waves that double the cell, at q = (1/2, 0, 0), is 80 cm⁻¹, moving the atoms mostly along c, with 40% of its kinetic energy on O (12% on O2 and 11% on O4), 24% on Ti, 22% on Ni and 14% on P.", "A separate calculation of its harmonic spectrum, by frozen waves, found no imaginary mode at its own wavevectors.", "The remaining notes are on the crystal's structure and ground state.", "The magnetic order is undecided, since the lowest states are too close to rank with confidence."]}, "run_times": {"this_property": ["Drawing of randomly displaced supercells: 4 s on 4 vCPUs (Intel Xeon).", "r²SCAN+U single point, 74 runs (spin-polarised): from 21 s (90 atoms, 4 k-points) to 2.8 min (150 atoms, 2×2×2 k-mesh) on 16 vCPUs, summing to 69 min.", "PBEsol+U single point (30 atoms, 36 k-points, spin-polarised): 40 s on 4 vCPUs (AMD EPYC).", "PBEsol+U single point (30 atoms, 5×5×5 k-mesh, spin-polarised): 22 s on 16 vCPUs (AMD EPYC).", "PBEsol+U relaxation (30 atoms, 36 k-points, spin-polarised, 7 steps): 19 s on 16 vCPUs (AMD EPYC).", "PBEsol+U single point with band energies, 3 runs (30 atoms, 5×5×5 k-mesh, spin-polarised): from 23 s (bands at 8 k-points) to 46 s (bands at 76 k-points) on 16 vCPUs (AMD EPYC), summing to 95 s.", "PBEsol+U DFPT permittivity and Born charges with their ground state (30 atoms, 36 k-points, 4×4×4 k-mesh for the field's response in a reduced basis, spin-polarised): 4.7 min on 16 vCPUs (AMD EPYC).", "phono3py and FourPhonon, phonon Boltzmann transport with three-phonon scattering and randomly sampled four-phonon processes, after a fit of force constants to given forces (30 atoms, 175 three-phonon q-points): 11 min on 16 vCPUs (AMD EPYC).", "Together these used 23 vCPU-hours."]}}